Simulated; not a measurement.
{"series": "Ni(dmap)2* → Ni(dmap)* + dmap* (dmap is 1-dimethylamino-2-propoxide, C5H12NO) on NiAl(110)", "what_changes": "the layer that covers the face", "about": "These values are gathered from the members' own records, and the series may have further members that aren't given here. A pair of members is compared in the methods that have both. The methods disagree on it if two put it in opposite orders, each by more than any stated margin, and it's otherwise too close to tell if one is within that margin. Signs are counted likewise. A percentage is null where the mean size is within the margin. Agreement between methods doesn't show that they're right.", "quantities": [{"quantity": "the top above the free molecule, in eV", "methods_and_checks": ["Plane-wave PAW DFT. rev-vdW-DF2 made the structures and vibrations, from starts that learned potentials proposed, and r²SCAN+rVV10, optB88-vdW and RPBE are single points on those structures. optB88-vdW is close kin to rev-vdW-DF2, so their agreement shows little. RPBE has no dispersion, so it binds large fragments too weakly, to the slab and to each other. A star marks what is adsorbed. Energies are electronic, with no zero-point energy unless they say so. PET-MAD ran with D3 dispersion. A covered cell keeps its whole layer, and no barrier to getting through that is counted. Against 15 barriers of small molecules on Ru, Rh, Ir and NiAl, derived from measurements (three are those of functionals that match molecular beams, one of them RPBE), the mean absolute error was 0.41 eV (46% of the mean size) in rev-vdW-DF2, 0.50 (55%) in r²SCAN+rVV10, 0.35 (39%) in optB88-vdW and 0.16 (18%) in RPBE. On average rev-vdW-DF2 put the 7 from the gas 0.56 eV (77%) too low, the 5 splittings on the surface 0.29 eV (31%) too low and the 3 recombinations 0.28 eV (22%) too high. In rev-vdW-DF2, 29 differences between them of over 0.2 eV (0.87 on average) were 58% off, and 86% had the right sign. So rev-vdW-DF2 missed our pass mark (0.2 eV and 25%, with differences under 50% off and 85% right in sign). RPBE met it. Trends between faces are barely tested. No measured case had a halogen, a precursor or a large ligand, or was on Mo or a silicide. That check is of clean faces. Among spectators only two values were checked, water's binding among O on Ru and CO's barrier to burning among O on Rh (with 0.44 of a layer, against the measured 0.5), and the mean absolute error was 0.18 eV (20% of the mean size) in rev-vdW-DF2, 0.33 (37%) in r²SCAN+rVV10, 0.18 (21%) in optB88-vdW and 0.27 (30%) in RPBE. These are too few for a pass."], "members": [{"member": "none", "note": "The reactants are still whole on both sides of this saddle, so it only changes how they're bound. ", "r²SCAN+rVV10": -1.4, "optB88-vdW": -1.55, "RPBE": 0.49}, {"member": "dmap*, 2 in the cell, or 1.2 a nm² (dmap is 1-dimethylamino-2-propoxide, C5H12NO)", "note": "Its own record lists doubts. ", "rev-vdW-DF2": -1.44, "r²SCAN+rVV10": -1.84, "optB88-vdW": -1.87, "RPBE": 0.97}, {"member": "dmap*, 3 in the cell, or 1.8 a nm² (dmap is 1-dimethylamino-2-propoxide, C5H12NO)", "note": "The reactants are still whole on both sides of this saddle, so it only changes how they're bound. Its own record lists doubts. ", "rev-vdW-DF2": 0.26, "r²SCAN+rVV10": -0.28, "optB88-vdW": -0.22, "RPBE": 2.4}, {"member": "CH3*, 4 in the cell, or 2.4 a nm²", "note": "Its own record lists doubts.", "rev-vdW-DF2": -1.72, "r²SCAN+rVV10": -2.32, "optB88-vdW": -1.94, "RPBE": 0.14}, {"member": "C2H5*, 8 in the cell, or 4.9 a nm²", "note": "The saddle's mode hardly changes the reacting Ni–O distance, so it's mainly another motion, such as a turn, a slide or an approach to the slab. Its own record lists doubts. ", "rev-vdW-DF2": 0.28, "r²SCAN+rVV10": -0.14, "optB88-vdW": -0.22, "RPBE": 2.73}, {"member": "CH3*, 12 in the cell, or 7.3 a nm²", "note": "On the lowest proposed path DFT couldn't converge this step's saddle, so the barrier is only an estimate, which may be too high or too low. Its own record lists doubts.", "rev-vdW-DF2": 1.21, "r²SCAN+rVV10": 0.91, "optB88-vdW": 0.99, "RPBE": 3.35}, {"member": "Al*, 20 in the cell, or 12.2 a nm²", "note": "The saddle's mode hardly changes the reacting Ni–N distance, so it's mainly another motion, such as a turn, a slide or an approach to the slab. Its own record lists doubts.", "rev-vdW-DF2": -2.19, "r²SCAN+rVV10": -2.65, "optB88-vdW": -2.45, "RPBE": -0.49}, {"member": "Ni*, 36 in the cell, or 21.9 a nm²", "note": "The reactants are still whole on both sides of this saddle, so it only changes how they're bound. Its own record lists doubts.", "rev-vdW-DF2": -2.45, "r²SCAN+rVV10": -3.01, "optB88-vdW": -2.72, "RPBE": -0.44}]}]}